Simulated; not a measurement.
{"formula": "CsGeSbTe3", "space_group": "P2_1/m", "property": "band gap", "method": {"name": "HSE06, without phonons or spin–orbit coupling, but for the values that name the coupling", "program": "dft", "known_error": "In our tests on 150 semiconductors to which it gave 1 to 4 eV, HSE06 missed the measured gap by 0.3 eV on average, and was up to about 1 eV too narrow in ionic ones."}, "notes": ["HSE06's band edges were sought on its k-mesh, at points where the ground state's bands lie at or near their edges, and where its own levels pointed to a narrower gap. So a place that symmetry doesn't fix is usually taken from those bands, and is only rough.", "The change that spin–orbit coupling makes to the gap is from HSE06 made self-consistent with it.", "In our tests on 16 gaps under 4 eV, HSE06 with the coupling was 0.2 eV narrower than measured on average, and it can be 1 eV narrower in an ionic crystal.", "Coordinates of k are in the reciprocal axes of the conventional cell."], "structure": {"cell": {"a": 9.611, "b": 4.256, "c": 12.07, "beta": 112.88}, "sites": [["Cs", "2e", 0.05, 0.25, 0.2839], ["Ge", "2e", 0.433, 0.25, 0.5488], ["Sb", "2e", 0.5259, 0.25, 0.156], ["Te", "2e", 0.291, 0.25, 0.9079], ["Te", "2e", 0.6507, 0.25, 0.7706], ["Te", "2e", 0.7489, 0.25, 0.4255]], "relaxed_in": "r²SCAN+rVV10", "starting_structure": "a calculated one from the Alexandria database"}, "values": {"band_gap_eV": 1.0, "gap_type": "indirect", "valence_top_at": "near k = (0.09, 0.17, −0.5)", "conduction_bottom_at": "near k = (0, 0, 0.22)", "least_direct_gap_eV": 1.32, "least_direct_gap_at": "near k = (0.01, 0, 0.11)", "band_gap_with_spin_orbit_eV": 0.91, "least_direct_gap_with_spin_orbit_eV": 1.14}, "ground_state": {"method": "r²SCAN+rVV10", "program": "dft", "energy_above_hull_meV_per_atom": 18, "band_gap_eV": 0.74, "band_gap_with_spin_orbit_eV": 0.67, "magnetic_order": "none"}, "notes_on_the_results": {"notes": ["At their nearest, the two edges' k-points lie 0.29 Å⁻¹ apart."]}, "run_times": {"this_property": ["HSE06 single point with band energies (12 atoms, 48 k-points, bands at 7 k-points): 79 s on 32 vCPUs (Intel Xeon).", "HSE06 single point with band energies (12 atoms, 12 k-points, bands at 4 k-points): 27 s on 16 vCPUs (Intel Xeon).", "HSE06+SOC single point with band energies (12 atoms, 12 k-points, bands at 4 k-points): 2.8 min on 32 vCPUs (Intel Xeon).", "Together these used 2.3 vCPU-hours."]}}